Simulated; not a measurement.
{"title": "Selective deposition: Ru(tmm)(CO)₃ [tricarbonyl(trimethylenemethane)ruthenium] on a layer of the inhibitor SiMe₃(NMe₂) [(dimethylamino)trimethylsilane] on wurtzite CoO(0001) with 5.7 bridging OH per nm² (a model of cobalt's native oxide)", "layer": {"each_molecule_binds_by": "SiMe₃(NMe₂) + H* → SiC₃H₉* + C₂H₇N", "molecules_in_the_full_cell": 4, "molecules_per_nm2": 2.8, "note": "The layer is taken as given here, whether or not it would form and last at a process's temperature."}, "notation": "A star marks what is bound to the surface, and an inhibitor's group is written as its formula in square brackets.", "series": [{"series": "Selective deposition: Ru(tmm)(CO)₃ [tricarbonyl(trimethylenemethane)ruthenium] on a layer of SiMe₃(NMe₂) [(dimethylamino)trimethylsilane] on each surface", "what_changes": "the surface"}, {"series": "Selective deposition: each precursor on a layer of SiMe₃(NMe₂) [(dimethylamino)trimethylsilane] on wurtzite CoO(0001) with 5.7 bridging OH per nm² (a model of cobalt's native oxide)", "what_changes": "the precursor"}, {"series": "Selective deposition: Ru(tmm)(CO)₃ [tricarbonyl(trimethylenemethane)ruthenium] on a layer of each inhibitor on wurtzite CoO(0001) with 5.7 bridging OH per nm² (a model of cobalt's native oxide)", "what_changes": "the inhibitor"}], "method": {"slab": "The slab was cut from the bulk crystal, with 3 bilayers, an OH across each pair of top Co, and H on half of its back's O, so that every Co is Co(II) with four bonds. The whole slab was relaxed, and its lowest bilayer then held. An anneal with a learned potential moved half of the OH to other pairs, which r²SCAN+rVV10 found lower. Its moments are opposed, in the lowest collinear order that a search found, and its lattice is kept hexagonal. Learned potentials proposed the layer's packing. For this record DFT relaxed all but the 40 held atoms of the slab's 168 (Co₄₈Si₄C₁₂H₄₈O₅₆), in a periodic cell of 12.74 by 12.74 Å at 120° (1.40 nm²) that is 30 Å high. Those atoms and that height are the full layer's.", "dft": "Plane-wave PAW DFT, with a cutoff of 540 eV (around which the plane waves fade out), the Γ point alone, Gaussian smearing of 0.01 eV and a dipole correction. Each gas is one molecule in a box, at the same cutoff. Structures were converged on r²SCAN+rVV10's own forces, to 0.05 eV/Å, or at worst 0.1, unless a doubt says otherwise, by our optimiser, in which a learned potential only chooses the next point. Each energy is then a single point with a search for lower electronic states, magnetic ones included. That search keeps the slab's magnetic order. The values in HSE06-D3(BJ), optB88-vdW and rev-vdW-DF2 are such single points on r²SCAN+rVV10's structures, and not those methods' own minima or saddles.", "search": "The structures were proposed by the potential PET-MAD (PET-MAD-S 1.6, learned from r²SCAN without spin), with D3(BJ) added. For binding, the whole precursor was dropped on the layer from up to 30 starts, and the lowest were briefly annealed with the layer. A reaction's own start counts as bound too, unless the potential's way in to it has a hump that would hinder it. A lower start behind such a hump is noted, or listed as a reaction if it binds by over 1.8 eV. Each search's energies count from the lowest, in DFT, of a few forms of the layer alone, among them any lower one that it had itself made. These reactions were searched, unless a note says otherwise: up to three sorts with the face itself, at the roomiest places that the layer leaves, and the likeliest of a few sorts of attack on the inhibitor. For each, the precursor was lowered into the layer from up to 30 starts, held with its bonds half made, and annealed. The lowest structures were climbed to saddles, or scanned along those bonds. Where the top was low, the precursor was also drawn back out by stages, to look for a higher point on its way in. DFT then converged the best path's top and its products, but didn't follow the path between them. A saddle has a negative curvature in DFT along the reacting bonds, and may have soft unstable motions besides. Where none was reached, the top is a structure that springs held, without the springs' energy, which can lie above or below the true saddle. Where the way in has a top too, the values are for the one whose free energy at 500 K is estimated to be higher, and each rate takes whichever is higher by its own method and temperature. One search or more was repeated with springs that keep the face's reacting atoms or the attacked inhibitor in place, as its first path had strayed. That can also bar a real path, such as one that pulls an atom out of the face. A second learned potential also annealed some of the best structures, and its structure is used where DFT found that clearly lower. A lower pose or path, or another reaction altogether, may exist.", "states": "All of these are r²SCAN+rVV10's, unless a key names another method. An atom's number is its place in the cell, and a bonded neighbour is any atom within about 1.3 times the sum of the covalent radii, which at a saddle can be a mere contact. Energies count from the surface before the step, with any arriving gas far away. Atoms' moments are Hirshfeld's. A slab's gap and edges are those of the whole thin slab at its k-points, surface states and underside included, so they aren't the material's own. The dipole is the whole cell's, and is positive where its positive end is on top. The room above a site is the mean distance to the inhibitors' nearest heavy atom from points 1.5, 3 and 4.5 Å above it, each counted up to 6 Å. Positions are those of the precursor and the atoms that hold it, with the vacuum along +z.", "rates": "Rates are by transition-state theory, from each named method's energies on r²SCAN+rVV10's structures, with a value for each temperature. The spread is the range of the methods' logarithms. rev-vdW-DF2 and optB88-vdW are close kin, so their agreement shows little. Gases are ideal, with their translation, rigid rotation, symmetry number and spin. Calculated vibrations are r²SCAN+rVV10's harmonic ones, of the whole molecule and of the surface's light atoms that it engages. A small imaginary one counts as real, and any under 50 cm⁻¹ is raised to that. Vibrations from the clean face are r²SCAN+rVV10's harmonic ones for the same sort of state without the inhibitor, so they leave out any entropy that crowding takes. Estimated vibrations come from a rule of ours, which turns a gas's rigid motions into soft vibrations and is fitted to calculated ones, so their prefactors are only typical ones. On 919 calculated states, most of them outside that fit, it misses the free energy's thermal part by 12% on average (about 13-fold in a rate at 280 °C), and by far more with bulky ligands, so it's shifted to match a like calculated state where there is one. For a bulky precursor that is bonded or reacting on an insulator's layer, that shift instead comes from fits of ours to how tightly its structure is held, made on about 4,000 calculated states. With each face left out in turn, they miss those states' thermal part by 5% on average (about threefold in a rate at 250 °C). They're less sure in the most crowded states, and at a top that is no saddle. Every site is taken to cover 0.2 nm², to match the calculated one, to ignore its neighbours and to trap each molecule that strikes it while it's empty. Desorption follows from that by detailed balance. “At once” marks a constant over kT/h, about 10¹³ s⁻¹, where this theory fails and no spread is given. A reaction's rate is how fast an unreacted site is converted for good, if that were its only reaction. A product can fall back until its by-product leaves, or until a further step uses it up, which is assumed to take a second. Only the time that a site spends unreacted is counted, so a rate can exceed that step's. The rate includes the wait for a molecule, so it can't exceed the collisions, and methods that all reach that limit may still differ on the barrier. Tunnelling, other conformers and a weakly bound molecule's free gliding are left out, so the spread isn't the whole error. These are single steps on an ideal face, and not rates of growth."}, "known_errors": ["This method's transition states missed our check against measurements: r²SCAN+rVV10 put 18 of 19, mostly of small molecules on silicon and metals, lower against the gas than experiments do, and was off by 0.38 eV on average (76% of their mean size, or 3.7 decades in a rate at 250 °C), and rev-vdW-DF2 by 0.30 eV (59%). A second check judged r²SCAN+rVV10's mean errors by pass marks that we fixed beforehand. Its measurements are mostly of small molecules, and its desorptions mostly of weakly bound ones, near 200 K. The 55 free-energy barriers to desorption from metals were 22% off, mostly too high, which passes, but is no better than guessing one value for all (rev-vdW-DF2 was 30% off, mostly too low, and misses). Without Au and Ag r²SCAN+rVV10's error is 32%, which would miss. The 31 on bare oxides and graphite were 18% off, which passes (rev-vdW-DF2 was 29% off, and misses). The 20 prefactors of desorption were 1.5 decades off, mostly too high, which only just passes, but is no better than guessing one value for all. The 16 free-energy barriers to a first reaction on metals were 26% off, mostly too low, which misses (rev-vdW-DF2 was 26% off, mostly too low, and misses). The 14 free-energy barriers to a layer's decomposition on metals were 51% off, mostly too high, which misses, and is no better than guessing one value for all (rev-vdW-DF2 was 50% off, and misses). The worst was four times too high, in a perfect layer that left its fragments no free site, and 3 more layers gave no value. The 10 chances that a precursor reacts at a collision were 4.2 decades off, too high in 8, which misses, and is no better than guessing one value for all (rev-vdW-DF2 was 4.0 decades off, too high in 8, and misses). About half of those references are our estimates from the dose that saturates a face, whereas the calculation is for its best site. The 12 chances that H₂ or CH₄ reacts at a collision with a metal were 1.6 decades off, too high in 12, which passes (rev-vdW-DF2 was 1.0 decades off, too high in 10, and passes). The 43 full layers' densities were 27% off, which misses. On metals the outcome was right for 42 of 43 molecules that react on heating, and 18 of 27 that leave whole, which misses. Another 5 of its slowest cases hadn't ended. No rate was checked for a precursor of Mo, Ru or Hf, on a native oxide, or for any precursor on a layer.", "The layer is one packing in a small periodic cell, on an ideal slab, and a missing molecule repeats in every cell. A real layer has a range of gaps, and boundaries and dirt, and can spread aside to make room. A co-reactant can also change it, as by hydrolysing a silane's remaining ligands. So these numbers don't say whether a real film grows. No barrier in a layer has been checked against a measurement.", "Forty cases on layers were searched again, from another seed and with twice the effort. In r²SCAN+rVV10, 76 bound states moved by 0.06 eV on average (5% of the binding), and three were lower by 0.2 to 0.9 eV. 126 reactions' tops moved by 0.15 eV (13% of their mean distance from the gas's level): 12 were lower by 0.2 to 1.3 eV, and 14 higher by 0.2 to 1.0. So the fastest rate at 250 °C moved over a hundredfold on 17 of 75 faces. Both searches share their potentials and their rules for sites, and can miss the same path.", "Outside the rates, energies are electronic ones, extrapolated to no smearing, with no zero-point, thermal or entropy terms and no spin–orbit coupling. They hold for this slab and coverage, and the slab's size wasn't varied for this case.", "These are calculated steps on ideal slabs, and no forecast of whether or where a film grows, even where the methods agree. A rule that we built on such steps called 22 of 50 published cases of selective deposition rightly (44%), where always saying “no selectivity” gets 25.", "On the cobalt oxide, rev-vdW-DF2 and optB88-vdW nearly close the slab's gap (to 0.1 and 0.2 eV, against 0.9 in r²SCAN+rVV10 and 2.6 in HSE06-D3(BJ)), so their values there deserve less trust. For two layers' loss by heat they put the products 0.4 to 1.1 eV (18 to 36%) below r²SCAN+rVV10's, where HSE06-D3(BJ) put them 0.3 eV above."], "doubts": ["A real native oxide is disordered, has the metal beneath it, and is closer to Co(OH)₂ and rock-salt CoO, whose Co has six bonds. Wurtzite stands in for those because a rock-salt slab had several orbital states within about 0.1 eV, between which repeated runs differed. No Hubbard U is applied to Co."], "on_the_full_layer": {"the_layer_alone": {"room_above_the_roomiest_site_Å": 2.3, "moments_muB": {"cell": 0.0, "Co96": -2.61, "Co95": 2.61, "Co94": -2.61, "Co88": 2.61}, "gap_eV": {"r²SCAN+rVV10": 1.01, "HSE06-D3(BJ)": 2.64}, "band_edges_from_the_vacuum_eV": {"r²SCAN+rVV10": {"highest_filled": -3.5, "lowest_empty": -2.49}, "HSE06-D3(BJ)": {"highest_filled": -4.39, "lowest_empty": -1.75}}, "dipole_e_Å": -0.12}, "binding": {"value": {"quantity": "adsorption energy of the whole precursor, which is negative where it binds", "eV": {"r²SCAN+rVV10": -0.38, "HSE06-D3(BJ)": -0.41, "optB88-vdW": -0.5, "rev-vdW-DF2": -0.33}, "agreement": "The slab's 4 methods with dispersion agree on the sign, and span 0.17 eV, or 45% of r²SCAN+rVV10's value."}, "held_by": "no bond or hydrogen bond, going by distances", "shortest_distances_Å": {"its C to an inhibitor's H": 2.73}, "height_of_its_Ru_above_the_undisturbed_layer's_highest_heavy_atom_Å": 3.9, "bader_charge_of_the_bound_molecule_e": -0.01}, "reactions": [{"sort": "loss of its CO to the gas", "equation": "Ru(tmm)(CO)₃ → Ru(tmm)(CO)₂* + CO"}, {"sort": "addition of the face's O–H to its tmm ligand and its Ru", "equation": "O–H* + Ru(tmm)(CO)₃ → O–Ru(CO)₃(tmm·H)*"}, {"sort": "scission of one of its C–H bonds", "equation": "Ru(tmm)(CO)₃ → C₇H₅O₃Ru* + H*, by C–H scission, and then H₂O leaves to the gas", "outcome": "DFT converged a saddle. On the way in between the inhibitors, the potential found no hump that lay above both its own top of the reaction and a level 1.1 eV under the gas. The H₂O was then taken away and the rest relaxed by DFT. Any bond that it had to the surface was also stretched in a few steps, which met no clearly higher top.", "doubts": ["Some of these results are doubtful; see the notes after them."], "values": [{"quantity": "energy of the saddle, from the layer and the gas apart", "eV": {"r²SCAN+rVV10": 2.57, "HSE06-D3(BJ)": 2.64, "optB88-vdW": 2.53, "rev-vdW-DF2": 2.69}, "agreement": "The slab's 4 methods with dispersion agree on the sign, and span 0.16 eV, or 6% of r²SCAN+rVV10's value."}, {"quantity": "barrier, from the bound precursor to the saddle", "eV": {"r²SCAN+rVV10": 2.95, "HSE06-D3(BJ)": 3.06, "optB88-vdW": 3.03, "rev-vdW-DF2": 3.02}, "agreement": "The slab's 4 methods with dispersion span 0.11 eV, or 4% of r²SCAN+rVV10's value."}, {"quantity": "that top less the same reaction's on the clean face, each from its own reactants apart, in its own cell and at its own best site, which needn't be the same one", "eV": {"r²SCAN+rVV10": 2.34, "HSE06-D3(BJ)": 2.38, "optB88-vdW": 2.33, "rev-vdW-DF2": 2.36}, "agreement": "The slab's 4 methods with dispersion agree on the sign, and span 0.05 eV, or 2% of r²SCAN+rVV10's value."}, {"quantity": "reaction energy with all the products on the surface, from the layer and the gas apart", "eV": {"r²SCAN+rVV10": 2.31, "HSE06-D3(BJ)": 2.37, "optB88-vdW": 2.24, "rev-vdW-DF2": 2.41}, "agreement": "The slab's 4 methods with dispersion agree on the sign, and span 0.17 eV, or 7% of r²SCAN+rVV10's value."}, {"quantity": "reaction energy with its last product in the gas, from the layer and the gas apart", "eV": {"r²SCAN+rVV10": 3.47, "HSE06-D3(BJ)": 3.53, "optB88-vdW": 3.43, "rev-vdW-DF2": 3.52}, "agreement": "The slab's 4 methods with dispersion agree on the sign, and span 0.10 eV, or 3% of r²SCAN+rVV10's value."}], "states": [{"state": "the reaction's top", "energy_eV": 2.57, "lengths_Å": {"H176–O105": 1.24, "C172–Co81": 2.14, "C172–H176": 1.42, "O105–Co81": 3.0}, "height_of_its_Ru_above_the_undisturbed_layer's_highest_heavy_atom_Å": 0.4, "bonded_neighbours_Å": {"Co81": "O66 1.92, O65 1.95, O77 1.96, C172 2.14", "O105": "H106 0.98, H176 1.24, Co86 1.96", "C172": "H177 1.10, C171 1.43, Co81 2.14, Ru169 2.43", "H176": "O105 1.24"}, "bader_charges_e": {"Co81": 1.21, "O105": -1.23, "C172": -0.5, "H176": 0.47}, "moments_muB": {"cell": 0.0, "Co94": -2.61, "Co95": 2.61, "Co88": 2.59, "Co87": -2.57}, "gap_eV": {"r²SCAN+rVV10": 0.92, "HSE06-D3(BJ)": 2.68}, "dipole_e_Å": -0.88}, {"state": "the products on the surface", "energy_eV": 2.31, "lengths_Å": {"H176–O105": 0.99, "C172–Co81": 2.01, "C172–H176": 2.15, "O105–Co81": 3.14}, "height_of_its_Ru_above_the_undisturbed_layer's_highest_heavy_atom_Å": 0.4, "bonded_neighbours_Å": {"Co81": "O66 1.94, O65 1.96, O77 2.00, C172 2.01", "O105": "H176 0.99, H106 1.02, Co86 2.02", "C172": "H177 1.10, C171 1.43, Co81 2.01, Ru169 2.47", "H176": "O105 0.99"}, "bader_charges_e": {"Co81": 1.18, "O105": -1.24, "C172": -0.47, "H176": 0.58}, "moments_muB": {"cell": 0.0, "Co94": -2.61, "Co95": 2.59, "Co88": 2.59, "Co87": -2.56}, "gap_eV": {"r²SCAN+rVV10": 0.91, "HSE06-D3(BJ)": 2.67}, "dipole_e_Å": -0.97}, {"state": "the surface without what leaves", "energy_eV": 3.47, "lengths_Å": {"C172–Co81": 2.01}, "height_of_its_Ru_above_the_undisturbed_layer's_highest_heavy_atom_Å": 0.4, "bonded_neighbours_Å": {"Co81": "O66 1.96, O65 2.00, O77 2.00, C172 2.01", "C172": "H177 1.10, C171 1.43, Co81 2.01, Ru169 2.49"}, "bader_charges_e": {"Co81": 1.18, "C172": -0.42}, "moments_muB": {"cell": 0.0, "Co94": -2.65, "Co88": 2.59, "Co87": -2.58, "Co95": 2.57}, "gap_eV": {"r²SCAN+rVV10": 0.94, "HSE06-D3(BJ)": 2.61}, "dipole_e_Å": -0.82}], "positions_Å": {"the reaction's top": "O65 1.44 1.01 12.20; O66 -0.09 3.68 12.16; O77 -1.73 0.87 12.30; Co81 -0.16 1.90 12.87; Co86 1.53 4.51 12.92; O105 1.02 3.94 14.73; H106 0.26 4.54 14.91; Ru169 -0.72 0.81 17.07; C170 -2.19 0.09 15.53; C171 -0.94 0.55 15.01; C172 -0.71 1.97 14.93; C173 0.19 -0.27 15.35; H174 -2.40 -0.96 15.61; H175 -3.07 0.72 15.43; H176 0.36 2.90 14.81; H177 -1.66 2.53 14.95; H178 1.17 0.10 15.09; H179 0.08 -1.34 15.42; C180 -2.04 1.66 18.17; O181 -2.85 2.02 18.88; C182 -0.63 -0.70 18.20; O183 -0.48 -1.61 18.88; C184 0.75 1.60 18.02; O185 1.55 2.05 18.70"}, "notes_on_the_results": {"doubts": ["Its saddle wasn't followed down to the reactants and the products."]}}], "not_searched": ["No attack on the inhibitor was searched, since none of the usual sorts suits it and this precursor."], "rates": {"celsius": [150, 250, 350], "gas_pressure_Pa": 10, "log10_collisions_with_a_site_per_second": [4.2, 4.2, 4.1], "the_whole_molecule": {"vibrations": "estimated", "entropy_of_adsorption_J_per_mol_K_at_250_C_and_1_bar": -184, "desorption": {"log10_rate_constant_per_second": {"r²SCAN+rVV10": ["at once", "at once", "at once"], "rev-vdW-DF2": ["at once", "at once", "at once"], "optB88-vdW": [12.9, "at once", "at once"], "HSE06-D3(BJ)": ["at once", "at once", "at once"]}}, "log10_share_of_sites_taken_if_it_did_not_react": {"r²SCAN+rVV10": [-10.1, -10.8, -11.2], "rev-vdW-DF2": [-10.7, -11.3, -11.6], "optB88-vdW": [-8.7, -9.6, -10.2], "HSE06-D3(BJ)": [-9.7, -10.5, -11.0], "spread": [2.0, 1.7, 1.4]}}, "reactions": [{"equation": "Ru(tmm)(CO)₃ → Ru(tmm)(CO)₂* + CO"}, {"equation": "O–H* + Ru(tmm)(CO)₃ → O–Ru(CO)₃(tmm·H)*"}, {"equation": "Ru(tmm)(CO)₃ → C₇H₅O₃Ru* + H*, by C–H scission, and then H₂O leaves to the gas", "vibrations": "from the clean face and estimated", "over_its_transition_state_from_the_bound_molecule": {"log10_prefactor_per_second_at_250_C": 11.7, "arrhenius_activation_energy_eV_at_250_C": {"r²SCAN+rVV10": 2.82, "rev-vdW-DF2": 2.89, "optB88-vdW": 2.9, "HSE06-D3(BJ)": 2.93}, "log10_rate_constant_per_second": {"r²SCAN+rVV10": [-21.9, -15.5, -11.1], "rev-vdW-DF2": [-22.7, -16.2, -11.7], "optB88-vdW": [-22.9, -16.3, -11.8], "HSE06-D3(BJ)": [-23.2, -16.5, -12.0], "spread": [1.3, 1.0, 0.9]}}, "log10_reverse_rate_constant_per_second": {"r²SCAN+rVV10": [11.1, 11.4, 11.6], "rev-vdW-DF2": [10.9, 11.3, 11.5], "optB88-vdW": [10.8, 11.2, 11.4], "HSE06-D3(BJ)": [11.0, 11.3, 11.6], "spread": [0.3, 0.2, 0.2]}, "desorption_of_its_by_product": {"log10_prefactor_per_second_at_250_C": 17.8, "arrhenius_activation_energy_eV_at_250_C": {"r²SCAN+rVV10": 1.05, "rev-vdW-DF2": 1.0, "optB88-vdW": 1.09, "HSE06-D3(BJ)": 1.06}, "log10_rate_constant_per_second": {"r²SCAN+rVV10": [5.2, 7.6, 9.2], "rev-vdW-DF2": [5.8, 8.1, 9.7], "optB88-vdW": [4.8, 7.3, 9.0], "HSE06-D3(BJ)": [5.1, 7.6, 9.2], "spread": [1.0, 0.8, 0.7]}}, "log10_chance_that_a_colliding_molecule_reacts_before_it_leaves": {"r²SCAN+rVV10": [-42.1, -34.3, -28.9], "rev-vdW-DF2": [-42.7, -34.8, -29.3], "optB88-vdW": [-41.7, -33.9, -28.6], "HSE06-D3(BJ)": [-43.0, -34.9, -29.5], "spread": [1.3, 1.0, 0.9]}, "log10_rate_per_site_per_second_if_it_were_the_only_reaction": {"r²SCAN+rVV10": [-37.9, -30.1, -24.8], "rev-vdW-DF2": [-38.5, -30.6, -25.2], "optB88-vdW": [-37.5, -29.8, -24.5], "HSE06-D3(BJ)": [-38.7, -30.8, -25.3], "spread": [1.2, 1.0, 0.8]}}]}}, "on_the_layer_with_one_molecule_missing": {"the_layer_alone": {"room_above_the_roomiest_site_Å": 4.3, "moments_muB": {"cell": 0.0, "Co96": -2.61, "Co85": -2.61, "Co93": 2.61, "Co94": -2.61}, "gap_eV": {"r²SCAN+rVV10": 0.99, "HSE06-D3(BJ)": 2.58}, "band_edges_from_the_vacuum_eV": {"r²SCAN+rVV10": {"highest_filled": -3.42, "lowest_empty": -2.43}, "HSE06-D3(BJ)": {"highest_filled": -4.28, "lowest_empty": -1.71}}, "dipole_e_Å": -0.05}, "binding": {"value": {"quantity": "adsorption energy of the whole precursor, which is negative where it binds", "eV": {"r²SCAN+rVV10": -0.84, "HSE06-D3(BJ)": -0.85, "optB88-vdW": -0.96, "rev-vdW-DF2": -0.64}, "agreement": "The slab's 4 methods with dispersion agree on the sign, and span 0.32 eV, or 38% of r²SCAN+rVV10's value."}, "held_by": "hydrogen bonding of its O to the face's H", "shortest_distances_Å": {"its O to the face's H": 2.11}, "height_of_its_Ru_above_the_undisturbed_layer's_highest_heavy_atom_Å": 1.0, "bader_charge_of_the_bound_molecule_e": -0.04}, "reactions": [{"sort": "loss of its CO to the gas", "equation": "Ru(tmm)(CO)₃ → Ru(tmm)(CO)₂* + CO"}, {"sort": "addition of the face's O–H to its tmm ligand and its Ru", "equation": "O–H* + Ru(tmm)(CO)₃ → O–Ru(CO)₃(tmm·H)*"}, {"sort": "scission of one of its C–H bonds", "equation": "Ru(tmm)(CO)₃ → C₇H₅O₃Ru* + H*, by C–H scission, and then H₂O leaves to the gas", "outcome": "DFT converged a saddle, which in the learned potential leads from the whole precursor to the products. On the way in between the inhibitors, the potential found no hump that lay above both its own top of the reaction and a level 1.1 eV under the gas. The H₂O was then taken away and the rest relaxed by DFT. Any bond that it had to the surface was also stretched in a few steps, which met no clearly higher top.", "values": [{"quantity": "energy of the saddle, from the layer and the gas apart", "eV": {"r²SCAN+rVV10": 0.43, "HSE06-D3(BJ)": 0.49, "optB88-vdW": 0.32, "rev-vdW-DF2": 0.55}, "agreement": "The slab's 4 methods with dispersion agree on the sign, and span 0.23 eV, or 53% of r²SCAN+rVV10's value."}, {"quantity": "barrier, from the bound precursor to the saddle", "eV": {"r²SCAN+rVV10": 1.26, "HSE06-D3(BJ)": 1.35, "optB88-vdW": 1.28, "rev-vdW-DF2": 1.18}, "agreement": "The slab's 4 methods with dispersion span 0.17 eV, or 13% of r²SCAN+rVV10's value."}, {"quantity": "that top less the same reaction's on the clean face, each from its own reactants apart, in its own cell and at its own best site, which needn't be the same one", "eV": {"r²SCAN+rVV10": 0.2, "HSE06-D3(BJ)": 0.23, "optB88-vdW": 0.12, "rev-vdW-DF2": 0.21}, "agreement": "The slab's 4 methods with dispersion agree on the sign, and span 0.11 eV, or 55% of r²SCAN+rVV10's value."}, {"quantity": "reaction energy with all the products on the surface, from the layer and the gas apart", "eV": {"r²SCAN+rVV10": -0.05, "HSE06-D3(BJ)": 0.06, "optB88-vdW": -0.22, "rev-vdW-DF2": 0.05}, "agreement": "The slab's 4 methods with dispersion disagree on the sign, and span 0.28 eV, about a value near zero."}, {"quantity": "reaction energy with its last product in the gas, from the layer and the gas apart", "eV": {"r²SCAN+rVV10": 0.89, "HSE06-D3(BJ)": 0.94, "optB88-vdW": 0.5, "rev-vdW-DF2": 0.68}, "agreement": "The slab's 4 methods with dispersion agree on the sign, and span 0.44 eV, or 49% of r²SCAN+rVV10's value."}], "states": [{"state": "the reaction's top", "energy_eV": 0.43, "lengths_Å": {"H164–O108": 1.22, "C160–Co88": 2.21, "C160–H164": 1.43, "O108–Co88": 2.71}, "height_of_its_Ru_above_the_undisturbed_layer's_highest_heavy_atom_Å": 0.3, "bonded_neighbours_Å": {"Co88": "O69 1.97, O68 1.97, O72 1.99, C160 2.21", "O108": "H109 0.97, H164 1.22, Co83 1.96", "C160": "H165 1.10, C159 1.44, Co88 2.21, Ru157 2.33", "H164": "O108 1.22"}, "bader_charges_e": {"Co88": 1.24, "O108": -1.24, "C160": -0.53, "H164": 0.48}, "moments_muB": {"cell": 0.0, "Co96": -2.65, "Co93": 2.61, "Co95": 2.6, "Co94": -2.6}, "gap_eV": {"r²SCAN+rVV10": 0.99, "HSE06-D3(BJ)": 2.61}, "dipole_e_Å": -0.41}, {"state": "the products on the surface", "energy_eV": -0.05, "lengths_Å": {"H164–O108": 0.97, "C160–Co88": 2.0, "C160–H164": 3.67, "O108–Co88": 4.03}, "height_of_its_Ru_above_the_undisturbed_layer's_highest_heavy_atom_Å": 0.0, "other_changes_among_the_surface's_own_bonds": "Co81–O110 formed", "bonded_neighbours_Å": {"Co88": "O69 1.99, O68 2.00, O72 2.02, C160 2.00", "O108": "H164 0.97, H109 1.01, Co83 2.06", "C160": "H165 1.10, C159 1.43, Co88 2.00, Ru157 2.40", "H164": "O108 0.97"}, "bader_charges_e": {"Co88": 1.18, "O108": -1.24, "C160": -0.41, "H164": 0.59}, "moments_muB": {"cell": 0.0, "Co96": -2.65, "Co95": 2.61, "Co93": 2.61, "Co94": -2.61}, "gap_eV": {"r²SCAN+rVV10": 0.97, "HSE06-D3(BJ)": 2.6}, "dipole_e_Å": -0.36}, {"state": "the surface without what leaves", "energy_eV": 0.89, "lengths_Å": {"C160–Co88": 1.98}, "height_of_its_Ru_above_the_undisturbed_layer's_highest_heavy_atom_Å": -0.1, "other_changes_among_the_surface's_own_bonds": "Co81–O110 formed", "bonded_neighbours_Å": {"Co88": "C160 1.98, O69 1.98, O68 2.01, O72 2.02", "C160": "H165 1.10, C159 1.42, Co88 1.98, Ru157 2.38"}, "bader_charges_e": {"Co88": 1.17, "C160": -0.42}, "moments_muB": {"cell": 0.0, "Co96": -2.65, "Co95": 2.63, "Co93": 2.61, "Co94": -2.6}, "gap_eV": {"r²SCAN+rVV10": 0.99, "HSE06-D3(BJ)": 2.61}, "dipole_e_Å": -0.5}], "positions_Å": {"the reaction's top": "O68 -3.29 9.34 12.24; O69 -1.59 11.94 12.44; O72 0.01 9.10 12.50; Co83 -3.26 7.44 12.73; Co88 -1.64 10.06 13.05; O108 -2.50 7.93 14.47; H109 -1.83 7.27 14.72; Ru157 -3.32 10.12 17.06; C158 -1.52 11.36 17.44; C159 -1.32 10.30 16.49; C160 -1.96 10.42 15.20; C161 -1.37 9.01 17.11; H162 -1.10 11.24 18.43; H163 -1.61 12.37 17.08; H164 -2.24 9.09 14.73; H165 -2.14 11.47 14.94; H166 -1.34 8.13 16.51; H167 -0.96 8.91 18.11; C168 -4.43 11.64 16.88; O169 -5.03 12.63 16.84; C170 -3.76 9.74 18.87; O171 -3.99 9.50 19.97; C172 -4.50 8.83 16.25; O173 -5.23 8.11 15.74"}}], "not_searched": ["No attack on the inhibitor was searched, since none of the usual sorts suits it and this precursor."], "rates": {"celsius": [150, 250, 350], "gas_pressure_Pa": 10, "log10_collisions_with_a_site_per_second": [4.2, 4.2, 4.1], "the_whole_molecule": {"vibrations": "estimated", "entropy_of_adsorption_J_per_mol_K_at_250_C_and_1_bar": -184, "desorption": {"log10_prefactor_per_second_at_250_C": 17.6, "arrhenius_activation_energy_eV_at_250_C": {"r²SCAN+rVV10": 0.73, "rev-vdW-DF2": 0.52, "optB88-vdW": 0.84, "HSE06-D3(BJ)": 0.74}, "log10_rate_constant_per_second": {"r²SCAN+rVV10": [8.9, 10.6, 11.7], "rev-vdW-DF2": [11.3, 12.5, "at once"], "optB88-vdW": [7.5, 9.4, 10.7], "HSE06-D3(BJ)": [8.7, 10.4, 11.6], "spread": [3.8, 3.1, null]}}, "log10_share_of_sites_taken_if_it_did_not_react": {"r²SCAN+rVV10": [-4.7, -6.4, -7.5], "rev-vdW-DF2": [-7.1, -8.3, -9.2], "optB88-vdW": [-3.3, -5.3, -6.6], "HSE06-D3(BJ)": [-4.5, -6.3, -7.4], "spread": [3.8, 3.0, 2.6]}}, "reactions": [{"equation": "Ru(tmm)(CO)₃ → Ru(tmm)(CO)₂* + CO"}, {"equation": "O–H* + Ru(tmm)(CO)₃ → O–Ru(CO)₃(tmm·H)*"}, {"equation": "Ru(tmm)(CO)₃ → C₇H₅O₃Ru* + H*, by C–H scission, and then H₂O leaves to the gas", "vibrations": "calculated and from the clean face and estimated", "over_its_transition_state_from_the_bound_molecule": {"log10_prefactor_per_second_at_250_C": 12.3, "arrhenius_activation_energy_eV_at_250_C": {"r²SCAN+rVV10": 1.14, "rev-vdW-DF2": 1.06, "optB88-vdW": 1.15, "HSE06-D3(BJ)": 1.22}, "log10_rate_constant_per_second": {"r²SCAN+rVV10": [-1.3, 1.3, 3.1], "rev-vdW-DF2": [-0.3, 2.1, 3.7], "optB88-vdW": [-1.4, 1.2, 3.0], "HSE06-D3(BJ)": [-2.3, 0.5, 2.4], "spread": [2.0, 1.6, 1.3]}}, "log10_reverse_rate_constant_per_second": {"r²SCAN+rVV10": [8.4, 9.2, 9.8], "rev-vdW-DF2": [8.2, 9.0, 9.6], "optB88-vdW": [7.7, 8.6, 9.3], "HSE06-D3(BJ)": [8.9, 9.7, 10.2], "spread": [1.2, 1.1, 0.9]}, "desorption_of_its_by_product": {"log10_prefactor_per_second_at_250_C": 17.1, "arrhenius_activation_energy_eV_at_250_C": {"r²SCAN+rVV10": 0.85, "rev-vdW-DF2": 0.53, "optB88-vdW": 0.62, "HSE06-D3(BJ)": 0.77}, "log10_rate_constant_per_second": {"r²SCAN+rVV10": [7.0, 9.0, 10.3], "rev-vdW-DF2": [10.8, 12.1, 12.9], "optB88-vdW": [9.7, 11.2, 12.1], "HSE06-D3(BJ)": [7.9, 9.7, 10.9], "spread": [3.8, 3.1, 2.6]}}, "log10_chance_that_a_colliding_molecule_reacts_before_it_leaves": {"r²SCAN+rVV10": [-11.5, -9.7, -8.7], "rev-vdW-DF2": [-11.6, -10.4, -9.6], "optB88-vdW": [-8.9, -8.2, -7.7], "HSE06-D3(BJ)": [-12.1, -10.2, -9.2], "spread": [3.2, 2.2, 1.9]}, "log10_rate_per_site_per_second_if_it_were_the_only_reaction": {"r²SCAN+rVV10": [-7.3, -5.5, -4.6], "rev-vdW-DF2": [-7.4, -6.2, -5.4], "optB88-vdW": [-4.7, -4.1, -3.6], "HSE06-D3(BJ)": [-7.8, -6.0, -5.1], "spread": [3.1, 2.1, 1.8]}}]}}, "run_times": ["annealing of the layer with the learned potential PET-MAD and D3(BJ), 2 runs (156 to 168 atoms): 309 to 334 s each on 16 vCPUs (Intel Xeon).", "search for the precursor's poses on the layer with the learned potential PET-MAD and D3(BJ), 2 runs (173 to 185 atoms): 1,106 to 1,139 s each on 16 vCPUs (AMD EPYC).", "search for the precursor's reaction in the layer with the learned potential PET-MAD and D3(BJ), 8 runs (173 to 185 atoms): 1,940 to 4,093 s each on 16 vCPUs (AMD EPYC, Intel Xeon).", "r²SCAN+rVV10 relaxation of a molecule in the DFT code, with the learned potential PET-MAD choosing the steps, 4 runs (2 to 17 atoms): 14 to 43 s each on 8 vCPUs (AMD EPYC, Intel Xeon).", "r²SCAN+rVV10 single point of a molecule in the DFT code, with a search for lower electronic states, 4 runs (2 to 17 atoms): 15 to 45 s each on 8 vCPUs (AMD EPYC).", "r²SCAN+rVV10 relaxation, with the learned potential PET-MAD, given Zn for Co, choosing the steps, 20 runs (156 to 185 atoms): 497 to 3,544 s each on 16 vCPUs (AMD EPYC, Intel Xeon).", "anneals by molecular dynamics, and relaxations with a learned potential, and not DFT, 9 runs (173 to 185 atoms): 138 to 209 s each on one shared H100.", "r²SCAN+rVV10 single point, with a search for lower electronic states, 17 runs (156 to 185 atoms): 504 to 1,929 s each on 16 vCPUs (AMD EPYC, Intel Xeon).", "r²SCAN+rVV10 held relaxation, with the learned potential PET-MAD, given Zn for Co, choosing the steps, 19 runs (173 to 185 atoms): 837 to 3,292 s each on 16 vCPUs (AMD EPYC, Intel Xeon).", "r²SCAN+rVV10 search for a saddle in the DFT code, with the learned potential PET-MAD, given Zn for Co, choosing the steps, 5 runs (173 to 185 atoms): 1,170 to 3,459 s each on 16 vCPUs (AMD EPYC, Intel Xeon).", "rev-vdW-DF2 single point, with a search for lower electronic states, 4 runs (156 to 182 atoms): 252 to 1,094 s each on 16 vCPUs (AMD EPYC, Intel Xeon).", "optB88-vdW single point, with a search for lower electronic states, 4 runs (156 to 182 atoms): 315 to 489 s each on 16 vCPUs (AMD EPYC, Intel Xeon).", "HSE06-D3(BJ) single point, with a search for lower electronic states, 4 runs (156 to 182 atoms): 1,783 to 3,951 s each on 16 vCPUs (AMD EPYC, Intel Xeon).", "rev-vdW-DF2 single point of a molecule in the DFT code, with a search for lower electronic states, 4 runs (2 to 17 atoms): 12 to 36 s each on 8 vCPUs (AMD EPYC).", "optB88-vdW single point of a molecule in the DFT code, with a search for lower electronic states, 4 runs (2 to 17 atoms): 10 to 38 s each on 8 vCPUs (AMD EPYC, Intel Xeon).", "HSE06-D3(BJ) single point of a molecule in the DFT code, with a search for lower electronic states (17 atoms): 16 s on one H200.", "HSE06-D3(BJ) single point of a molecule in the DFT code, with a search for lower electronic states, 3 runs (2 to 3 atoms): 11 to 17 s each on 8 vCPUs (AMD EPYC).", "rev-vdW-DF2 single points on 5 structures in the DFT code, with a search for lower electronic states (185 atoms): 1,700 s on 16 vCPUs (AMD EPYC).", "optB88-vdW single points on 5 structures in the DFT code, with a search for lower electronic states (185 atoms): 1,911 s on 16 vCPUs (AMD EPYC).", "HSE06-D3(BJ) single points on 5 structures in the DFT code, with a search for lower electronic states (185 atoms): 18,776 s on 16 vCPUs (Intel Xeon).", "rev-vdW-DF2 single points on 8 structures in the DFT code, with a search for lower electronic states (173 atoms): 2,347 s on 16 vCPUs (AMD EPYC).", "optB88-vdW single points on 8 structures in the DFT code, with a search for lower electronic states (173 atoms): 3,398 s on 16 vCPUs (AMD EPYC).", "HSE06-D3(BJ) single points on 8 structures in the DFT code, with a search for lower electronic states (173 atoms): 32,228 s on 16 vCPUs (Intel Xeon).", "r²SCAN+rVV10 force constants by finite differences in the DFT code, 3 runs (156 to 173 atoms): 1,117 to 3,274 s each on 16 vCPUs (AMD EPYC).", "r²SCAN+rVV10 force constants by finite differences in the DFT code (17 atoms): 810 s on 8 vCPUs (AMD EPYC)."]}